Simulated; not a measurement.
{"step": "COOH* → CO2* + H*", "face": "RhAl(110)", "about": "Part of a network of reactions for the thermal atomic layer deposition of RhAl on itself. The slab was cut from the crystal at rev-vdW-DF2's lattice (a = 2.990 Å), and is 6.4 Å thick, with its lowest 50% of atoms held and Al and Rh outermost. In rev-vdW-DF2 it had the lowest surface energy of 8 endings of 5 low-index faces that aren't polar, each in its smallest cell, at chemical potentials midway between those of the film's equilibria with its two neighbouring solids. In rev-vdW-DF2's tests of this slab with Cl, CO and an adatom, a finer k-mesh than the energies' moved an energy of adsorption by up to 0.04 eV (2.3%), a wider cell (where the site was the same) by 0.009 eV (0.5%), and more held layers by 0.06 eV (3.7%), where the percentages are of those energies' mean size.", "method": "Plane-wave PAW DFT in our DFT code. rev-vdW-DF2 made the structures and vibrations, from starts that learned potentials proposed, and r²SCAN+rVV10, optB88-vdW and RPBE are single points on those structures. optB88-vdW is close kin to rev-vdW-DF2, so their agreement shows little, and RPBE has no dispersion, so it binds large fragments too weakly. A star marks what is adsorbed. Each fragment is alone in its cell on a clean face, where a film that grows is crowded and rough. Energies are electronic, with no zero-point energy unless they say so. The slab is Al32Rh32, with its lowest 32 atoms held, in a cell of 1.01 nm² by 22.5 Å, with a dipole correction. Its k-mesh is 2×2 shifted for structures and 3×3 for energies, which are extrapolated from a Gaussian smearing of 0.2 eV. Each energy had a search for lower electronic states. rev-vdW-DF2's also tested for a magnet, and the other methods have spin only where it found one. Wavenumbers are with the slab held still, so by the reduced mass the stretch of a bond to one of its atoms is too low, by up to about half where that atom is much the lighter. Reactants and products are each at their lowest found, and apart, from runs that aren't among those timed here. Atoms count as bonded within 1.22 times the sum of their covalent radii plus 0.1 Å, and hollows of different stacking aren't told apart.", "search": "The learned potential PET-MAD began 18 scans and 40 guesses with the bonds half made, and refined the lowest, which it also tried at 24 other places. Another learned potential climbed from 32 copies of the lowest tops. DFT tried 2 of the lowest paths, and a lower one may exist. Moves between sites and conformers are taken to be faster than the step. One calculator jumped between all these structures, which is the likely cause of any warning on its trajectory's energy.", "known_errors": ["Against 15 barriers of small molecules on Ru, Rh, Ir and NiAl, derived from measurements (three are those of functionals that match molecular beams, one of them RPBE), the mean absolute error was 0.41 eV (46% of the mean size) in rev-vdW-DF2, 0.50 (55%) in r²SCAN+rVV10, 0.35 (39%) in optB88-vdW and 0.16 (18%) in RPBE. On average rev-vdW-DF2 put the 7 from the gas 0.56 eV (77%) too low, the 5 splittings on the surface 0.29 eV (31%) too low and the 3 recombinations 0.28 eV (22%) too high. In rev-vdW-DF2, 29 differences between them of over 0.2 eV (0.87 on average) were 58% off, and 86% had the right sign. So rev-vdW-DF2 missed our pass mark (0.2 eV and 25%, with differences under 50% off and 85% right in sign). RPBE met it. Trends between faces are barely tested. No measured case had a halogen, a precursor or a large ligand, or was on Mo or a silicide.", "A random 162 steps were searched again on PET-MAD alone, about three times as hard and from another seed. In rev-vdW-DF2 its top was over 0.1 eV lower (about 14% of a typical barrier) in 24, and that much higher in 11. Only 10 of the lower ones were converged saddles that lead to the products, and those were at most 0.5 eV lower.", "As a test of the program alone, VASP made r²SCAN+rVV10 single points on the same structures for 1099 steps of smaller fragments without spin. Its barriers differed from our DFT code's by a mean 0.004 eV (0.6% of their mean size), and by at most 0.03."], "outcome": "The top is a saddle that was converged on DFT's forces, with a negative curvature along its mode. DFT relaxations from its two sides gave the structures before and after it. Those could stop at 0.05 eV/Å, so either may be a shelf and no true minimum.", "top_above_the_reactants_eV": {"rev-vdW-DF2": 1.08, "r²SCAN+rVV10": 1.27, "optB88-vdW": 1.09, "RPBE": 1.18, "range": "0.19 eV, 16% of their mean size (0.19 eV without RPBE)"}, "reaction_energy_eV": {"rev-vdW-DF2": -0.06, "r²SCAN+rVV10": 0.0, "optB88-vdW": -0.09, "RPBE": 0.12, "range": "0.21 eV, of values near zero (0.09 eV without RPBE)", "signs": "differ, but only by RPBE's"}, "rates": {"about": "By transition-state theory, at kT/h over the highest in free energy of the top and the two sides, with no tunnelling, diffusion or count of equivalent paths. Where two fragments meet, a constant is per site, and is to be multiplied by both coverages. The adsorbate's atoms vibrate harmonically on a rigid slab, with imaginary modes and those under 50 cm⁻¹ raised to that, which understates the entropy of what is loosely bound.", "°C": [200, 300, 400], "forward": {"rev-vdW-DF2_zero_point_change_to_the_top_eV": -0.23, "rev-vdW-DF2_prefactor_over_the_top_at_300_°C_per_s": "5.9e+12", "log10_rate_constant_per_s": {"rev-vdW-DF2": [3.6, 5.3, 6.5], "r²SCAN+rVV10": [1.6, 3.6, 5.1], "optB88-vdW": [3.5, 5.2, 6.4], "RPBE": [2.5, 4.4, 5.7], "range": [2.0, 1.7, 1.4], "range_without_RPBE": [2.0, 1.7, 1.4]}}, "backward": {"rev-vdW-DF2_zero_point_change_to_the_top_eV": -0.04, "rev-vdW-DF2_prefactor_over_the_top_at_300_°C_per_s": "1.2e+13", "log10_rate_constant_per_s": {"rev-vdW-DF2": [1.3, 3.4, 4.9], "r²SCAN+rVV10": [-0.1, 2.3, 3.9], "optB88-vdW": [0.9, 3.0, 4.6], "RPBE": [2.1, 4.0, 5.4], "range": [2.2, 1.7, 1.5], "range_without_RPBE": [1.4, 1.1, 1.0]}}}, "in_rev-vdW-DF2": {"apart": {"COOH*": "O to 1 Al; C to 1 Al and 1 Rh", "H*": "H to 1 Al and 2 Rh", "CO2*": "O to 1 Al (×2); C to 2 Al and 2 Rh"}, "along_the_path": {"before": {"eV_against_the_top_on_the_structures_mesh": -1.04, "parting_O3–H4_Å": 0.98, "bonded": "O to 1 Al; C to 1 Al and 1 Rh"}, "top": {"eV_against_the_top_on_the_structures_mesh": 0.0, "parting_O3–H4_Å": 1.45, "bonded": "O to 1 Al; C to 1 Al and 1 Rh; H to 1 Rh"}, "after": {"eV_against_the_top_on_the_structures_mesh": -0.82, "parting_O3–H4_Å": 3.8, "bonded": "O to 1 Al; C to 1 Al and 1 Rh; H to 1 Rh"}}, "at_the_top": {"bonds_to_the_slab_Å": {"O1–Al(s)": [1.89], "C2–Rh(s)": [2.05], "C2–Al(s)": [2.48], "H4–Rh(s)": [1.81]}, "own_bonds_Å": {"O1–C2": 1.3, "C2–O3": 1.27}, "bader_charge_e": -0.87, "bader_charges_e": {"O1": -1.27, "C2": 1.25, "O3": -1.06, "H4": 0.21}, "work_function_eV": {"clean": 5.05, "with_it": 5.6}, "d_band_centre_of_the_bonded_atoms_when_clean_eV": -1.61, "largest_move_of_a_slab_atom_Å": 0.3, "wavenumbers_cm-1": "1224i 94 134 210 343 394 479 609 736 914 1161 1442", "structure_Å": "O1 0.00 0.00 2.01; C2 0.05 -1.26 1.68; O3 -0.40 -2.18 2.43; H4 -0.63 -3.24 1.47; Al(s) -0.07 0.79 0.30; Rh(s) 0.82 -1.73 -0.16; Rh(s) -0.90 -4.10 -0.11"}}, "run_times": ["a search for a fragment's poses with the learned potential PET-MAD (68 atoms): 987 s on 16 vCPUs (Intel Xeon).", "a search for a step's saddles with the learned potential PET-MAD (68 atoms): 344 s on 16 vCPUs (AMD EPYC).", "rev-vdW-DF2 search for a saddle and its ends in our DFT code, with the learned potential PET-MAD choosing the steps (68 atoms): 304 s on 16 vCPUs (AMD EPYC).", "rev-vdW-DF2 relaxation of a slab in our DFT code (64 atoms): 21 s on 16 vCPUs (AMD EPYC).", "rev-vdW-DF2 single point on a slab in our DFT code, with a search for lower electronic states, 3 runs (64 to 68 atoms): 12 to 171 s each on 16 vCPUs (AMD EPYC).", "r²SCAN+rVV10 single point on a slab in our DFT code, with a search for lower electronic states, 2 runs (64 to 68 atoms): 55 to 66 s each on 16 vCPUs (AMD EPYC).", "optB88-vdW single point on a slab in our DFT code, with a search for lower electronic states, 2 runs (64 to 68 atoms): 19 to 28 s each on 16 vCPUs (AMD EPYC).", "RPBE single point on a slab in our DFT code, with a search for lower electronic states, 2 runs (64 to 68 atoms): 16 to 32 s each on 16 vCPUs (AMD EPYC, Intel Xeon).", "searches for saddles and their ends with a learned potential, and not DFT (68 atoms): 17 s on one shared H100.", "rev-vdW-DF2 force constants of an adsorbate by finite differences in our DFT code (68 atoms): 555 s on 16 vCPUs (Intel Xeon)."]}